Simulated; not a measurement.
{"formula": "Y4Ru2Zn", "space_group": "R-3m", "property": "Bader charges", "method": {"name": "r²SCAN, with Bader's analysis of the density", "program": "our DFT code", "known_error": "In our tests on over 100 crystals, our DFT code's and VASP's mean charges of an element differed by 0.01 e in the median, and by about 0.3 e at most, in perchlorates, where our DFT code's match a calculation with all the electrons."}, "notes": ["Sites are numbered by element in the order of the structure's list, and are given only where an element's atoms differ by 0.05 e or more.", "A Bader charge is not an oxidation state: in a salt it's usually smaller, and in an alloy it also counts how the atoms share the space.", "Our own script averages the atoms' charges, and gives any maximum of the density on a bond between two like atoms of a non-metal or metalloid to those atoms.", "Electrons between the atoms, as in an electride, count as an atom's unless the density has a maximum there."], "structure": {"cell": {"a": 4.858, "c": 23.412}, "sites": [["Y", "6c", 0, 0, 0.1288], ["Y", "6c", 0, 0, 0.3799], ["Ru", "6c", 0, 0, 0.2533], ["Zn", "3a", 0, 0, 0]], "relaxed_in": "r²SCAN", "starting_structure": "a calculated one from the Alexandria database"}, "values": {"mean_charges_e": {"Y": 1.42, "Ru": -2.39, "Zn": -0.89}, "charges_of_unlike_sites_e": {"Y1": 1.38, "Y2": 1.45}, "mean_basin_volumes_Å3": {"Y": 17.3, "Ru": 34.4, "Zn": 21.3}}, "ground_state": {"method": "r²SCAN", "program": "our DFT code", "energy_above_hull_meV_per_atom": 55, "magnetic_order": "none"}, "run_times": {"this_property": ["Our DFT code, r²SCAN single point with Bader charges (7 atoms, 500 k-points): 14 s on 4 vCPUs (AMD EPYC)."]}}